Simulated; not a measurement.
{"formula": "Ba4CuZn2Si20", "space_group": "Ama2", "property": "orbital make-up of the electronic states", "method": {"name": "r²SCAN, with Löwdin's projections of the states", "program": "our DFT code", "known_error": "In our tests on 61 crystals, our DFT code and VASP agreed within 0.05 eV on a centre and 1 point on a share nine times in ten, but another choice of orbitals often changes a share by 10 to 60% of itself, and typically moves a centre by 0.1 eV, or by 0.3 for an early metal's d and 0.7 for a metal's p."}, "notes": ["Our DFT code projects the states on free atoms' orbitals, made orthogonal by Löwdin's method, and our own script averages over energy, so counts and shares are approximate.", "A shell's centre is the mean energy of the middle 80% of its filled states, over all its element's atoms, and its marks are the means around their 10% and 90% points. Its count includes its share of the bonds, so a formally empty shell has one too.", "In our tests against measurement (in arXiv:1505.05245 and arXiv:2007.11150), r²SCAN put the d states of Zn and Cd 1.6 to 3.2 eV too high.", "Energies are from the Fermi level, and states are counted down to −12 eV, or −17 for Ba 5p, Zn 3d and Si 3p. A shell may have gaps between its marks, so its centre is a mean and needn't be a level. Weight in a distant band can pull a mark far out, and the centre too.", "Densities of states are of both spins, and are converged to about 5%, except beside narrow peaks and in dips. Those at the Fermi level are averaged over about 0.1 eV, so beside a steep edge they take in its tail.", "The rest of the states lies in shells that aren't named, such as most elements' outer s, or in no orbital, as between the atoms. Most metals' empty p shells aren't projected on, so their neighbours' counts and shares take in part of that weight.", "The empty d shell of Ba is projected on for the shares, and not for the counts.", "The d shell of Ba is wide enough to take in part of the neighbours' states, so its weight at the Fermi level can be too high.", "These states are calculated without spin–orbit coupling, which would split Ba 5p."], "values": {"filled_shells": {"Ba 5p": {"electrons_per_atom": 6.0, "centre_eV": -14.52, "lower_mark_eV": -14.7, "upper_mark_eV": -13.0}, "Cu 3d": {"electrons_per_atom": 9.7, "centre_eV": -3.56, "lower_mark_eV": -4.2, "upper_mark_eV": -2.4}, "Zn 3d": {"electrons_per_atom": 9.9, "centre_eV": -7.73, "lower_mark_eV": -8.0, "upper_mark_eV": -7.4}, "Si 3p": {"electrons_per_atom": 3.1, "centre_eV": -4.0, "lower_mark_eV": -8.9, "upper_mark_eV": -1.4}}, "states_at_the_fermi_level_per_eV_per_atom": 0.18, "mean_states_per_eV_per_atom_in_ranges_from_the_fermi_level": {"−1.5 to 0 eV": 0.23, "−0.3 to 0 eV": 0.12, "0 to 0.3 eV": 0.16, "0 to 1.5 eV": 0.39}, "shares_at_the_fermi_level_percent": {"Si 3p": 51, "Ba 5d": 23, "Cu 3d": 1, "the rest": 24}, "states_at_the_fermi_level_per_eV_per_atom_of_its_element": {"Ba 5d": 0.29, "Cu 3d": 0.053, "Zn 3d": 0.007, "Si 3p": 0.13}}, "structure": {"cell": {"a": 10.405, "b": 14.693, "c": 14.694}, "sites": [["Ba", "4a", 0, 0, 0], ["Ba", "4b", 0.25, 0.124, 0.3654], ["Ba", "4b", 0.25, 0.251, 0.7451], ["Ba", "4b", 0.25, 0.3703, 0.1191], ["Cu", "4b", 0.25, 0.1251, 0.1202], ["Zn", "4a", 0, 0, 0.4953], ["Zn", "4b", 0.25, 0.3751, 0.37], ["Si", "4b", 0.25, 0.04, 0.8407], ["Si", "4b", 0.25, 0.1555, 0.9624], ["Si", "4b", 0.25, 0.3451, 0.5351], ["Si", "4b", 0.25, 0.4674, 0.6514], ["Si", "8c", 0.0552, 0.3074, 0.3024], ["Si", "8c", 0.0612, 0.1884, 0.1834], ["Si", "8c", 0.0661, 0.066, 0.7458], ["Si", "8c", 0.066, 0.2504, 0.561], ["Si", "8c", 0.0657, 0.4341, 0.7447], ["Si", "8c", 0.0659, 0.2491, 0.9291], ["Si", "8c", 0.1329, 0.0974, 0.5926], ["Si", "8c", 0.1322, 0.4022, 0.8975]], "relaxed_in": "r²SCAN", "starting_structure": "a guess, made by putting other elements into another crystal's structure, and relaxing or resizing it with learned potentials"}, "ground_state": {"method": "r²SCAN", "program": "our DFT code", "energy_above_hull_meV_per_atom": 0, "magnetic_order": "none"}, "notes_on_the_results": {"notes": ["Within 1.5 eV of the Fermi level the density of states, per eV and atom and averaged over about 0.1 eV, is highest (0.58) at the upper end of that range. Within 1.5 eV of the Fermi level it is lowest (0.003) at −0.45 eV."]}, "run_times": {"this_property": ["Our DFT code, r²SCAN single point with density of states, 2 runs (54 atoms, 4×4×4 k-mesh, 7×7×7 k-mesh for the density of states): 5.8 to 7.2 min each on 16 vCPUs (AMD EPYC).", "Of these, the runs added for the analysis of the shells (methods run: r²SCAN) used 93 vCPU-minutes.", "Of these, the runs added for the analysis of the Fermi level (methods run: r²SCAN) used 1.9 vCPU-hours.", "A calculation may also rest on runs that weren't added for it."]}}